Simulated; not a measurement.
{"formula": "Rb2CN2", "space_group": "C2/m", "property": "phonon spectrum", "method": {"name": "harmonic phonons by finite displacements in r²SCAN", "program": "The DFT code for the forces and phonopy 4.13 for the interpolation, with our own scripts for the force constants and sums", "known_error": "In our tests of r²SCAN on insulators without moments, the highest optical frequency at Γ, without any longitudinal shift, was typically 1.3% from the measured one (91 crystals) and the entropy at 298 K 1.2% (62), with nine in ten within about 6 and 4%, but one soft polar mode was 30% too low."}, "notes": ["The force constants are from frozen waves at 10 distinct wavevectors, on a superlattice that is at least 11 Å across.", "The LO–TO splitting is from Born charges and ε∞ found by perturbation theory with r²SCAN.", "The optical frequencies at Γ are without the shift of the longitudinal modes.", "The sums over the modes are given whether or not the crystal survives to each temperature, and leave out anharmonicity and thermal expansion.", "An instability between the calculated wavevectors could be missed, as could a weak one to a uniform strain.", "The Debye temperature is that of a Debye spectrum with the same mean frequency, and can lie far from the usual one, which rests on the sound waves.", "Wavevectors q are in the reciprocal axes of the conventional cell.", "The remaining notes are on the crystal's structure and ground state.", "The gap in r²SCAN is typically 20 to 30% too narrow, by our tests."], "caution": "Some of these results are doubtful; see the notes after them.", "structure": {"cell": {"a": 6.083, "b": 5.989, "c": 5.979, "beta": 108.53}, "sites": [["Rb", "4i", 0.3234, 0, 0.7126], ["C", "2a", 0, 0, 0], ["N", "4i", 0.1545, 0, 0.1935]], "relaxed_in": "r²SCAN", "starting_structure": "a calculated one from the Materials Project"}, "values": {"has_imaginary_modes": false, "highest_frequency_cm-1": 2077, "optical_frequencies_at_gamma_cm-1": [54, 76, 112, 131, 151, 156, 162, 174, 660, 685, 1265, 2000], "highest_longitudinal_frequency_at_gamma_cm-1": 2077, "frequencies_at_zone_boundary_cm-1": {"q = (0, 0, 1/2)": [23, 45, 46, 58, 83, 103, 149, 152, 175, 177, 183, 660, 685, 1265, 2062], "q = (1, 0, 0)": [45, 47, 59, 93, 97, 104, 141, 155, 167, 174, 175, 662, 686, 1264, 1990], "q = (1/2, 1/2, 1/2)": [53, 67, 73, 74, 85, 110, 147, 155, 160, 205, 219, 662, 686, 1265, 1984], "q = (1, 0, 1/2)": [59, 62, 74, 85, 90, 102, 146, 160, 166, 176, 177, 662, 686, 1264, 1984], "q = (1/2, 1/2, 0)": [64, 65, 76, 81, 89, 103, 144, 157, 166, 207, 216, 662, 685, 1264, 1991]}, "dispersion_cm-1": {"(ζ, 0, 0)": {"ζ = 0": [0, 0, 0, 54, 76, 112, 146, 151, 156, 174, 226, 660, 686, 1265, 2047], "ζ = 1/4*": [17, 36, 54, 62, 79, 104, 153, 154, 166, 176, 220, 661, 686, 1263, 2038], "ζ = 1/2": [34, 65, 76, 76, 87, 94, 146, 159, 177, 179, 199, 661, 686, 1265, 2016], "ζ = 3/4*": [44, 58, 71, 88, 91, 102, 131, 164, 172, 176, 178, 662, 686, 1266, 1997], "ζ = 1": [45, 47, 59, 93, 97, 104, 141, 155, 167, 174, 175, 662, 686, 1264, 1990]}, "(0, ζ, 0)": {"ζ = 0": [0, 0, 0, 54, 76, 112, 131, 156, 162, 174, 239, 663, 685, 1265, 2000], "ζ = 1/4*": [5, 24, 54, 66, 81, 110, 133, 156, 164, 185, 230, 663, 685, 1265, 1992], "ζ = 1/2": [26, 43, 71, 89, 91, 106, 137, 155, 168, 197, 205, 662, 685, 1265, 1983], "ζ = 3/4*": [39, 55, 61, 95, 98, 107, 139, 155, 172, 176, 186, 662, 686, 1265, 1986], "ζ = 1": [45, 47, 59, 93, 97, 104, 141, 155, 167, 174, 175, 662, 686, 1264, 1990]}, "(0, 0, ζ)": {"ζ = 0": [0, 0, 0, 54, 76, 112, 151, 152, 156, 174, 221, 660, 685, 1265, 2062], "ζ = 1/8*": [7, 13, 32, 53, 75, 109, 152, 152, 158, 175, 217, 660, 685, 1265, 2062], "ζ = 1/4*": [14, 26, 51, 58, 73, 103, 152, 152, 164, 175, 206, 660, 685, 1265, 2062], "ζ = 3/8*": [20, 38, 48, 62, 82, 99, 150, 152, 171, 175, 192, 660, 685, 1265, 2062], "ζ = 1/2": [23, 45, 46, 58, 83, 103, 149, 152, 175, 177, 183, 660, 685, 1265, 2062]}}, "density_of_states": {"bin_width_cm-1": 200, "percent_of_modes": [68, 5, 0, 13, 0, 0, 7, 0, 0, 4, 2]}, "mean_frequency_cm-1": 394, "mean_frequency_by_element_cm-1": {"Rb": 80, "C": 837, "N": 486}, "debye_temperature_of_the_mean_frequency_K": 756, "widest_gap_cm-1": 715, "branch_groups": [{"branches": 6, "range_cm-1": [0, 113], "kinetic_energy_percent": {"Rb": 92}}, {"branches": 5, "range_cm-1": [131, 253], "kinetic_energy_percent": {"N": 76, "C": 15}}, {"branches": 1, "range_cm-1": [660, 663], "kinetic_energy_percent": {"C": 69, "N": 31}}, {"branches": 1, "range_cm-1": [685, 686], "kinetic_energy_percent": {"C": 76, "N": 24}}, {"branches": 1, "range_cm-1": [1263, 1267], "kinetic_energy_percent": {"N": 100}}, {"branches": 1, "range_cm-1": [1982, 2077], "kinetic_energy_percent": {"C": 70, "N": 30}}], "zero_point_energy_meV_per_atom": 73.3, "vibrational_free_energy_meV_per_atom": {"50 K": 72, "100 K": 67, "200 K": 48, "298 K": 19, "600 K": -105, "1000 K": -323}, "vibrational_entropy_J_per_K_mol_atoms": {"50 K": 5.3, "100 K": 13.2, "200 K": 24.4, "298 K": 31.8, "600 K": 46.2, "1000 K": 57.9}, "isochoric_heat_capacity_J_per_K_mol_atoms": {"50 K": 8.5, "100 K": 14.2, "200 K": 17.7, "298 K": 19.3, "600 K": 22.0, "1000 K": 23.5}, "isochoric_specific_heat_at_298_K_J_per_g_K": 0.458, "mean_on_site_force_constant_N_per_m": {"Rb": 38, "C": 821, "N": 436}, "rms_displacement_along_one_axis_at_298_K_Å": null, "rms_displacement_along_one_axis_at_0_K_Å": null, "rms_displacement_by_axis_at_298_K_Å": null}, "ground_state": {"method": "r²SCAN", "program": "dft", "energy_above_hull_meV_per_atom": 0, "magnetic_order": "none"}, "notes_on_the_results": {"notes": ["No mode is imaginary at the wavevectors that were calculated. Between them the interpolation dips to 6i cm⁻¹ in a few modes, which is probably its own error.", "The zone's boundary is listed only where a wave doubles the cell. The softest mode there has 90% of its kinetic energy on Rb, and moves the atoms mostly along b. Rb moves furthest.", "The displacements are unsettled and may be far off, and the sums at 50 to 200 K are less sure than the rest, since they rest on the longest waves, which the interpolation makes too soft.", "The dispersion's lines are in the reciprocal axes of the conventional cell, and run from Γ up to the wave that doubles the primitive cell. A point with * is interpolated, which is least sure for the lowest branches, and can make a real mode imaginary. At ζ = 0 the longitudinal modes have their shift for that direction. Here the interpolation may well make the lowest modes too soft.", "The remaining notes are on the crystal's structure and ground state.", "Only estimates put some other structures of this formula higher, so one may still be lower. They rest partly on a stored DFT result in the DFT code's r²SCAN, and partly on a structure that a learned potential relaxed, and DFT didn't."]}, "run_times": {"this_property": ["r²SCAN single point, 49 runs: from 7 s (5 atoms, 192 k-points) to 34 s (10 atoms, 96 k-points) on 4 vCPUs, summing to 19 min.", "r²SCAN single point, 18 runs (20 atoms, 48 k-points): 6 to 16 s each on 16 vCPUs, summing to 3.4 min.", "r²SCAN DFPT permittivity and Born charges with their ground state (5 atoms, 96 k-points, further k-points of its own for the field's response): 8 s on 4 vCPUs (AMD EPYC).", "phonopy, phonon spectrum and thermal properties from given force constants (5 atoms): 2 s on 4 vCPUs (AMD EPYC).", "phonopy, phonon density of states from given force constants (5 atoms): 3 s on 4 vCPUs (AMD EPYC).", "phonopy, phonon dispersion from given force constants (5 atoms): 2 s on 4 vCPUs (AMD EPYC).", "Together these used 2.2 vCPU-hours."]}}